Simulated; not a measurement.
{"formula": "NiSeO4", "space_group": "C2/c", "property": "orbital make-up of the electronic states", "method": {"name": "r²SCAN+U (U = 2.4 eV on Ni), with Löwdin's projections of the states", "program": "our DFT code", "known_error": "In our tests on eleven compounds of Cr to Ni, VASP's U, which acts on other orbitals than our DFT code's, gave the d states 1 to 9 points more of the valence edge, in one made the lowest empty state another band's, and moved the d states' centre up by up to 0.4 eV and the anion's p down by up to 0.6 in the five where those were compared, while another choice of orbitals often changes a share by 10 to 60% of itself."}, "notes": ["Our DFT code projects the states on free atoms' orbitals, made orthogonal by Löwdin's method, and our own script averages over energy, so counts and shares are approximate.", "A shell's centre is the mean energy of the middle 80% of its filled states, over all its element's atoms, and its marks are the means around their 10% and 90% points. Its count includes its share of the bonds, so a formally empty shell has one too.", "What a shell has below the lowest energy that is counted, as in the 2s bands of N, O and F, is left out, so its count can be short.", "Energies are from the valence-band top, and states are counted down to −12 eV. A shell may have gaps between its marks, so its centre is a mean and needn't be a level. Weight in a distant band can pull a mark far out, and the centre too.", "The U lowers the filled states of the shell that it acts on and raises the empty ones, so these figures depend on its size.", "The shares of the highest filled and the lowest empty state are means over any states that are degenerate with them. Those within 0.3 eV can differ, since a flatter band nearby can outweigh that state.", "The rest of the states lies in shells that aren't named, such as most elements' outer s, or in no orbital, as between the atoms. Most metals' empty p shells aren't projected on, so their neighbours' counts and shares take in part of that weight.", "These states are calculated without spin–orbit coupling, which would split Se 4p.", "The remaining notes are on the crystal's structure and ground state.", "In our tests on oxides of divalent Mn or Ni, the gap in r²SCAN with a U was mostly too narrow, by up to 1.8 eV.", "r²SCAN+U can choose the wrong magnetic order, or give one to a crystal that really has none."], "caution": "The crystal's structure or ground state is in some doubt; see the notes after the results.", "structure": {"cell": {"a": 8.022, "b": 5.634, "c": 7.42, "beta": 96.61}, "sites": [["Ni", "4c", 0.25, 0.25, 0], ["Se", "4e", 0, 0.0965, 0.25], ["O", "8f", 0.0176, 0.2597, 0.0689], ["O", "8f", 0.1766, 0.0581, 0.7793]], "relaxed_in": "r²SCAN+U (U = 2.4 eV on Ni)", "starting_structure": "a calculated one from the Alexandria database"}, "values": {"filled_shells": {"Ni 3d": {"electrons_per_atom": 8.2, "centre_eV": -2.92, "lower_mark_eV": -5.1, "upper_mark_eV": -1.0}, "Se 4p": {"electrons_per_atom": 1.4, "centre_eV": -5.83, "lower_mark_eV": -6.7, "upper_mark_eV": -3.0}, "O 2p": {"electrons_per_atom": 4.9, "centre_eV": -2.8, "lower_mark_eV": -6.6, "upper_mark_eV": -0.7}}, "shares_within_0.3_eV_of_the_valence_band_top_percent": {"O 2p": 72, "Ni 3d": 25, "Se 4p": 1, "the rest": 3}, "shares_within_0.3_eV_of_the_conduction_band_bottom_percent": {"Ni 3d": 87, "O 2p": 3, "the rest": 10}, "shares_of_the_highest_filled_state_percent": {"O 2p": 75, "Ni 3d": 22, "Se 4p": 1, "the rest": 2}, "shares_of_the_lowest_empty_state_percent": {"Ni 3d": 64, "O 2p": 6, "the rest": 30}}, "ground_state": {"method": "r²SCAN+U", "program": "our DFT code", "energy_above_hull_meV_per_atom": 124, "magnetic_order": "antiferromagnetic"}, "notes_on_the_results": {"notes": ["The remaining notes are on the crystal's structure and ground state.", "The crystal lies 124 meV per atom above another structure of this formula, a measured one (COD 1537319) in space group Cmcm.", "The electrons with a U may settle in several states, and this is the lowest that a search found in this cell."]}, "run_times": {"this_property": ["Our DFT code, r²SCAN+U single point with density of states (12 atoms, 144 k-points, 1,152-point k-mesh for the density of states, spin-polarised): 89 s on 16 vCPUs (AMD EPYC)."]}}